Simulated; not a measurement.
{"formula": "Hf4AlAs", "space_group": "I422", "property": "electron–phonon coupling and superconductivity", "method": {"name": "Harmonic phonons and their coupling to the electrons by linear response in PBEsol, with spin–orbit coupling, and then the isotropic Eliashberg equations, with an assumed μ* of 0.13, the conventional value (arXiv:cond-mat/9604124), which we take at the phonons' root mean square energy", "program": "dft", "known_error": "In our tests on 11 heavy superconductors it gave 0.4 to 3.4 times the measured transition temperatures, and typically 0.8 times."}, "notes": ["The mesh of phonons stands for a supercell 16 Å wide. The electrons' smearing of 0.4 eV, with which the phonons were calculated, can hide a weak charge-density wave. For the sums over the Fermi surface, the phonons and their coupling were interpolated onto a much denser mesh.", "A transition temperature of zero means that none was found down to 0.1 K.", "It's in PBEsol since we don't run r²SCAN's linear response with spin–orbit coupling."], "caution": "Some of these results are doubtful; see the notes after them.", "values": {"electron_phonon_coupling_lambda": 0.22, "lambda_by_the_element_that_moves": {"Hf": 0.19, "Al": 0.01, "As": 0.02}, "three_lowest_branches_share_of_lambda_percent": 23, "most_strongly_coupled_share_of_the_zone_that_gives_half_of_lambda_percent": 19, "superconducting_temperature_K": 0.0, "superconducting_temperature_at_other_mu_star_K": {"0.10": 0, "0.16": 0}, "superconducting_temperature_anisotropic_K": 0.0, "sommerfeld_coefficient_with_phonon_enhancement_mJ_per_K2_per_mol_of_formula_units": 5.8, "states_of_both_spins_at_fermi_level_per_eV_per_atom": 0.34, "plasma_energy_eV": 2.8, "root_mean_square_fermi_speed_1e6_m_per_s": 0.41, "coupling_weighted_logarithmic_mean_phonon_energy_meV": 14, "coupling_weighted_root_mean_square_phonon_energy_meV": 16, "lambda_times_mean_square_phonon_energy_meV2": 58, "phonon_energy_below_which_half_of_lambda_lies_meV": 13, "highest_phonon_energy_meV": 44}, "structure": {"cell": {"a": 6.658, "c": 5.25}, "sites": [["Hf", "8j", 0.1537, 0.6537, 0.25], ["Al", "2a", 0, 0, 0], ["As", "2b", 0, 0, 0.5]], "relaxed_in": "r²SCAN", "starting_structure": "a calculated one, made by putting other elements into a structure from the Materials Project or the Crystallography Open Database and relaxing it with the learned potential PET-OMat"}, "ground_state": {"method": "r²SCAN", "program": "dft", "energy_above_hull_meV_per_atom": 0, "magnetic_order": "none"}, "notes_on_the_results": {"notes": ["The values aren't for the structure given, but for the one to which it relaxes again in PBEsol without spin–orbit coupling, where its volume is 2.1% smaller.", "With an eighth of the points on the mesh for the Fermi surface, λ comes out 3% lower. The full mesh's density of states is within 3% of the converged one. The phonons' own mesh wasn't refined. The phonons were calculated directly at none of the wavevectors that would double the primitive cell, so an instability there could be missed."]}, "run_times": {"this_property": ["PBEsol single point, 2 runs (6 atoms): 9 s (96 k-points) and 21 s (768 k-points) on 4 vCPUs (Intel Xeon).", "PBEsol relaxation (6 atoms, 7×7×7 k-mesh, 6 steps): 17 s on 4 vCPUs (Intel Xeon).", "PBEsol+SOC DFPT electron–phonon coupling with its ground state, Boltzmann resistivity and Eliashberg equations (6 atoms, 6×6×6 k-mesh, 3×3×3 q-mesh, 16×16×16 fine k- and q-mesh): 19 min on 60 vCPUs (Intel Xeon).", "Together these used 19 vCPU-hours."]}}